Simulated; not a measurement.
{"formula": "KBi2CuS4", "space_group": "Cmc2_1", "property": "band gap under pressure", "method": {"name": "r²SCAN, from cells of slightly less and more volume with the shape and atoms relaxed, at 0 K", "program": "dft", "known_error": "In our tests of r²SCAN on nine mostly stiff crystals without moments, the gap's dE/d ln V was on average 1.0 eV from the measured one and its dE/dP 7 meV per GPa, though a soft crystal's error per GPa can be many times that."}, "notes": ["The remaining notes are on the crystal's structure and ground state.", "The ground state's two gaps alone don't show whether spin–orbit coupling has inverted the bands.", "r²SCAN puts Cu's and Ag's filled d levels too high, so such a compound's gap is typically 0.6 to 1.1 eV too narrow, and can close.", "With spin–orbit coupling a gap in r²SCAN is usually too narrow, unless the bands are inverted, so it needn't be nearer the real one than the gap without."], "caution": "Some of these results are doubtful; see the notes after them.", "values": {"gap_slope_with_pressure_meV_per_GPa": null, "gap_slope_with_log_volume_eV": null, "least_direct_gap_slope_with_log_volume_eV": 0.54, "hydrostatic_bulk_modulus_GPa": 27.8}, "structure": {"cell": {"a": 4.022, "b": 13.821, "c": 14.33}, "sites": [["K", "4a", 0, 0.1112, 0], ["Bi", "4a", 0, 0.3493, 0.2098], ["Bi", "4a", 0, 0.3817, 0.827], ["Cu", "4a", 0, 0.1486, 0.5262], ["S", "4a", 0, 0.0158, 0.78], ["S", "4a", 0, 0.2546, 0.373], ["S", "4a", 0, 0.2671, 0.6431], ["S", "4a", 0, 0.4289, 0.0065]], "relaxed_in": "r²SCAN", "starting_structure": "a measured one from the Crystallography Open Database"}, "ground_state": {"method": "r²SCAN", "program": "dft", "energy_above_hull_meV_per_atom": 1, "band_gap_eV": 0.88, "band_gap_with_spin_orbit_eV": 0.3, "magnetic_order": "none"}, "notes_on_the_results": {"notes": ["With 2% less and more volume (steps of 0.02 in ln V), and the shape and atoms relaxed, the pressure changes by +0.61 and −0.50 GPa, which is a bulk modulus of 27.8 GPa. Each 1% of volume changes a by 0.13%, b by 0.35% and c by 0.52%.", "The r²SCAN gap changes by −18 meV when squeezed and by +10 meV when stretched. Those make no single slope, as the top of the valence bands moves to another k-point when squeezed. The squeezed side alone gives a dE/d ln V of 0.92 eV and the stretched side 0.48, and neither counts as a result.", "The least direct gap changes by −13 meV when squeezed and by +9 meV when stretched, so its dE/d ln V is 0.54 eV and its dE/dP is −19.6 meV per GPa.", "A slope of under 1 eV in the volume is within the method's error, so even its sign is unsure.", "Spin–orbit coupling more than halves the gap in r²SCAN, so these values, which leave it out, may be far off."]}, "run_times": {"this_property": ["r²SCAN relaxation in a fixed cell, 8 runs (16 atoms, 96 k-points): from 24 s (5 steps) to 46 s (8 steps) on 16 vCPUs (AMD EPYC), summing to 4.7 min.", "r²SCAN single point with band energies, 3 runs (16 atoms, 80 k-points): from 13 s to 16 s (both of those: bands at 32 k-points) on 16 vCPUs (AMD EPYC), summing to 43 s.", "Together these used 87 vCPU-minutes."]}}